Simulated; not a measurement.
{"formula": "TlAg3TiTe4", "space_group": "P-43m", "property": "spin–orbit splittings at the band edges", "method": {"name": "r²SCAN with spin–orbit coupling", "program": "dft", "known_error": "In our tests on 11 semiconductors with no atom heavier than tellurium, r²SCAN's split-off energies were typically 5% under the measured ones (in Carrier and Wei, arXiv:cond-mat/0403409), while its gaps are usually too narrow, and its spin splittings have had only one test against measurement (Sakano et al., arXiv:1205.3005)."}, "notes": ["The bands, and so the gap, were made self-consistent with spin–orbit coupling, with no atom moved.", "Coordinates of k are in the reciprocal axes of the conventional cell.", "The remaining notes are on the crystal's structure and ground state.", "r²SCAN+rVV10 puts Cu's and Ag's filled d levels too high, so such a compound's gap is typically 0.6 to 1.1 eV too narrow, and can close.", "With spin–orbit coupling a gap in r²SCAN+rVV10 is usually too narrow, so it needn't be nearer the real one than the gap without."], "values": {"r²SCAN_gap_without_the_coupling_eV": 1.31, "r²SCAN_gap_with_the_coupling_eV": 1.13, "valence_top_at": "near k = (0.49, 0.49, 0.49)", "conduction_bottom_at": "near k = (0.5, 0.17, 0)", "valence_split_off_energy_eV": 0.25, "valence_spin_splitting_meV": 4, "conduction_spin_splitting_meV": 130, "conduction_spin_splitting_coefficient_α_eV_Å": 0.55}, "structure": {"cell": {"a": 6.672}, "sites": [["Tl", "1a", 0, 0, 0], ["Ag", "3c", 0, 0.5, 0.5], ["Ti", "1b", 0.5, 0.5, 0.5], ["Te", "4e", 0.2726, 0.2726, 0.2726]], "relaxed_in": "r²SCAN+rVV10", "starting_structure": "a calculated one from the Open Quantum Materials Database"}, "ground_state": {"method": "r²SCAN+rVV10", "program": "dft", "energy_above_hull_meV_per_atom": 85, "magnetic_order": "none"}, "notes_on_the_results": {"notes": ["Without the coupling, the valence edge at R is a threefold level. With it, the edge there is fourfold, counting spins, and a twofold level lies 249 meV lower, which is the split-off energy.", "Without the coupling, the conduction edge isn't a threefold level that lies clear of the other bands, so it gets no split-off energy.", "Spins at the valence edge: the band's two branches lie 3.9 meV apart. The edge lies 0.017 Å⁻¹ from R, where time reversal makes them meet, and 1.7 meV higher than the band there. At R the level is fourfold, or nearly, so no one linear coefficient describes it. In the directions that were tried, a step of 0.004 Å⁻¹ parts the two levels nearest the gap as an α of up to 0.08 eV Å would, which doesn't count.", "Spins at the conduction edge: the band's two branches lie 133 meV apart. The edge lies 0.157 Å⁻¹ from X, where time reversal makes them meet, and 51 meV lower than the band there. Near X they part by 2αk, with a linear coefficient α of 0.55 eV Å across [1 0 0] and next to nothing along it. The spins turn the opposite way to k as k goes round the point, in Dresselhaus's pattern. Their component along any one axis makes up at most 50% of their squared length, with each direction of k weighted by its splitting squared. The points that are equivalent to it, or nearly, have other axes, and over them all the share is 33%. Rashba's pattern makes up 0% of the spins' squared length, with the same weights."]}, "run_times": {"this_property": ["r²SCAN single point, 2 runs (9 atoms): 5 s (32 k-points) and 14 s (128 k-points) on 4 vCPUs (Intel Xeon).", "r²SCAN single point with band energies, 2 runs (9 atoms, 32 k-points): 7 s (bands at 19 k-points) and 16 s (bands at 10 k-points) on 4 vCPUs.", "r²SCAN+SOC single point with band energies (9 atoms, 32 k-points, with a search for the band edges over many further k-points): 46 s on 16 vCPUs (Intel Xeon).", "Together these used 15 vCPU-minutes."]}}